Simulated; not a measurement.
{"formula": "Fe3Ir", "space_group": "P4/mmm", "property": "magnetic moments under pressure", "method": {"name": "r²SCAN, from cells of slightly less and more volume with the shape and atoms relaxed, at 0 K", "program": "dft", "known_error": "In our tests of r²SCAN on three strongly magnetic metals, the net moment's fall with pressure was within 12% of the measured one in two of them, but three times too small in YFe₂, and in 29 crystals whose d ln m/d ln V was 1 or more, another meta-GGA found no magnetic order in half, and typically differed by a factor of two in the rest."}, "notes": ["The values leave out spin–orbit coupling.", "The remaining notes are on the crystal's structure and ground state.", "r²SCAN puts the magnetic metals Cr, Fe and Co too low in energy beside many of their compounds, so one that has been made can seem unstable, most of all where that element is among its competing phases.", "The magnetic orders were compared without spin–orbit coupling, which is strong on Ir, and can change which is lowest.", "r²SCAN can give a metal moments that are too large, or that the real one lacks, and can choose the wrong order."], "caution": "The crystal's structure or ground state is in some doubt; see the notes after the results.", "structure": {"cell": {"a": 2.931, "c": 5.899}, "sites": [["Fe", "1a", 0, 0, 0], ["Fe", "2h", 0.5, 0.5, 0.239], ["Ir", "1b", 0, 0, 0.5]], "relaxed_in": "r²SCAN", "starting_structure": "a calculated one from the Alexandria database"}, "values": {"log_moment_slope_with_log_volume": 0.41, "hydrostatic_bulk_modulus_GPa": 217}, "ground_state": {"method": "r²SCAN", "program": "dft", "energy_above_hull_meV_per_atom": 19, "magnetic_order": "ferromagnetic"}, "notes_on_the_results": {"notes": ["With 2% less and more volume (steps of 0.02 in ln V), and the shape and atoms relaxed, in the same magnetic order, the pressure changes by +4.52 and −4.14 GPa, which is a bulk modulus of 217 GPa. Each 1% of volume changes a by 0.34% and c by 0.33%.", "The integral of the spin density's size, which is 2.60 μB per atom, changes by −0.84% when squeezed and by +0.80% when stretched, so d ln m/d ln V is 0.41. The net moment changes by −0.056 and +0.050 μB per formula unit.", "The remaining notes are on the crystal's structure and ground state.", "The crystal lies 19 meV per atom above another structure of this formula, one built by analogy with a form of Fe₃Co, in space group P4/mmm too but with its atoms arranged differently."]}, "run_times": {"this_property": ["r²SCAN relaxation in a fixed cell, 7 runs (4 atoms, 4,096 k-points, spin-polarised): from 14 s (1 step) to 20 s (3 steps) on 16 vCPUs (Intel Xeon), summing to 2.1 min."]}}